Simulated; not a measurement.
{"formula": "Zr3Rh2Au", "space_group": "P4/mmm", "property": "Mössbauer parameters", "of": {"nucleus": "197Au"}, "method": {"name": "r²SCAN", "program": "dft", "known_error": "Those of linear gold(I) were 11 to 38% too small, and those of square-planar gold(III) up to 1.9 mm/s off, most of all where the measured one is near zero."}, "notes": ["Spin–orbit coupling is left out, which can move the gradients at and beside Au. In our tests it moved some heavy elements' by next to nothing, and Bi's in Bi₂Se₃ by over half.", "The line was fitted to shifts from −1.47 to +2.45 mm/s, so one outside that range may be further off."], "structure": {"cell": {"a": 3.258, "c": 10.408}, "sites": [["Zr", "1a", 0, 0, 0], ["Zr", "2g", 0, 0, 0.3171], ["Rh", "2h", 0.5, 0.5, 0.1559], ["Au", "1d", 0.5, 0.5, 0.5]], "relaxed_in": "r²SCAN", "starting_structure": "a calculated one from the Alexandria database"}, "values": {"sites": {"Au": {"isomer_shift_mm_per_s": null, "quadrupole_splitting_mm_per_s": -0.12, "Vzz_1e21_V_per_m2": -1.12, "asymmetry": 0, "Vzz_axis": "along c"}}}, "ground_state": {"method": "r²SCAN", "program": "dft", "energy_above_hull_meV_per_atom": 88, "magnetic_order": "none"}, "notes_on_the_results": {"notes": ["The parameters are for atoms at rest. Velocities are for the γ ray of 77.3 keV. The splitting has the sign of eQVzz, for the ground level's tabulated quadrupole moment Q of +547 mb (Stone, IAEA, INDC(NDS)-0833, 2021).", "At Au the isomer shift comes out as +5.33 mm/s.", "At Au, a coarser mesh of k-points changes the quadrupole splitting by 0.03 mm/s.", "By Löwdin's projections in the DFT code, Au's d orbitals hold 9.56 electrons, and dxy + dx²−y² − (dxz + dyz)/2 − dz² is +0.02, with z along the axis of Vzz. These counts move charge from anions to cations, so they compare only between sites with like neighbours, and to about 0.03 electron. A positive imbalance makes Vzz more positive, but uneven p orbitals, which aren't counted, often outweigh it.", "The isomer shift is against a source in Pt, from the density at the nucleus by a straight line that is fitted to the measured shifts of 12 sites. It misses those by nearly a fifth of their range, so the shift isn't given as a value."]}, "run_times": {"this_property": ["r²SCAN single point with electric field gradients (6 atoms, 3,528 k-points): 38 s on 4 vCPUs (Intel Xeon).", "r²SCAN single point with electric field gradients on a coarser k-mesh as a check (6 atoms, 1,600 k-points): 34 s on 4 vCPUs (Intel Xeon).", "r²SCAN single point (6 atoms, 768 k-points): 9 s on 4 vCPUs (AMD EPYC).", "Together these used 5.4 vCPU-minutes."]}}